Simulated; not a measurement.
{"formula": "Ta6NbW3", "space_group": "P2_1/m", "property": "relaxed structure and formation energy", "method": {"name": "r²SCAN", "program": "dft", "known_error": "On alloys and other crystals with few anions or none in our tests, it missed measured formation enthalpies by 0.05 eV per atom and volumes by 1.5% on average. Its competing phases and elements may have used any of our builds. Put on one zero, their energies agreed within 0.13 meV per atom in nine of ten, but about one magnetic run in fifty ended in another state."}, "notes": ["A learned potential took the relaxation's first steps, and DFT finished it. No distortion of lower symmetry was looked for, except any that an order of spins or orbitals brings, so the crystal may be unstable against one.", "The values with spin–orbit coupling rest on a further run, with no atom moved. All the others leave it out.", "The hull is built from a list of measured and predicted phases of these elements, in the same method. Most of those were relaxed by a learned potential and then loosely by DFT, which in a few left the potential's cell as it was.", "In our tests the cohesive energies of 22 transition metals missed by 0.4 eV per atom on average, and a compound carries its elements' errors in proportion.", "The states at the Fermi level are averaged over about 0.1 eV.", "A label such as Ta1 counts that element's sites, in the structure's order.", "The formation energy is relative to bcc Ta, bcc Nb and bcc W.", "Our list of phases has no other structure of this formula, so none was compared."], "structure": {"cell": {"a": 8.001, "b": 4.596, "c": 9.751, "beta": 105.34}, "sites": [["Ta", "2e", 0.0483, 0.25, 0.4018], ["Ta", "2e", 0.2419, 0.25, 0.9944], ["Ta", "2e", 0.3524, 0.25, 0.2971], ["Ta", "2e", 0.4443, 0.25, 0.5979], ["Ta", "2e", 0.6611, 0.25, 0.2047], ["Ta", "2e", 0.855, 0.25, 0.7999], ["Nb", "2e", 0.5506, 0.25, 0.8992], ["W", "2e", 0.1481, 0.25, 0.6977], ["W", "2e", 0.7475, 0.25, 0.5023], ["W", "2e", 0.9527, 0.25, 0.1017]], "relaxed_in": "r²SCAN", "before_relaxation": {"source": "a calculated one from the Alexandria database", "space_group": "P2_1/m", "cell": {"a": 8.036, "b": 4.616, "c": 9.786, "beta": 105.05}, "sites": [["Ta", "2e", 0.0484, 0.25, 0.4016], ["Ta", "2e", 0.2422, 0.25, 0.9953], ["Ta", "2e", 0.3516, 0.25, 0.2976], ["Ta", "2e", 0.4448, 0.25, 0.5979], ["Ta", "2e", 0.6601, 0.25, 0.2043], ["Ta", "2e", 0.8549, 0.25, 0.8], ["Nb", "2e", 0.5503, 0.25, 0.8992], ["W", "2e", 0.1483, 0.25, 0.698], ["W", "2e", 0.7482, 0.25, 0.502], ["W", "2e", 0.9524, 0.25, 0.1017]]}}, "values": {"formation_energy_eV_per_atom": -0.055, "energy_above_hull_meV_per_atom": 16, "cohesive_energy_eV_per_atom": 7.86, "band_gap_eV": 0.0, "states_at_fermi_level_per_eV_per_atom": 0.95, "unenhanced_sommerfeld_coefficient_mJ_per_K2_per_mol_of_atoms": 2.23, "density_g_per_cm3": 16.62, "volume_Å3_per_atom": 17.29, "magnetic_order": "none", "formation_energy_with_spin_orbit_eV_per_atom": -0.053, "band_gap_with_spin_orbit_eV": 0.0, "states_at_fermi_level_with_spin_orbit_per_eV_per_atom": 0.97, "dimensions_of_bonding": 3, "is_polar": false, "nearest_neighbours_Å": {"Ta–W": 2.77, "Ta–Nb": 2.83, "Ta–Ta": 2.83}, "neighbours": {"Ta1": "7 W at 2.78 to 2.83 Å and 7 Ta at 2.88 to 3.25 Å", "Ta2 and Ta5": "4 W at 2.77 to 2.80 Å, 7 Ta at 2.84 to 3.44 Å and 3 Nb at 2.86 to 2.88 Å", "Ta3": "8 Ta at 2.83 to 2.88 Å, 2 Nb at 3.21 Å and 4 W (2 at 3.25 and 2 at 3.26 Å)", "Ta4": "4 W (3 at 2.79 and 1 at 2.82 Å), 9 Ta (3 at 2.83 to 2.85 and 6 at 3.24 to 3.35 Å) and 1 Nb at 2.83 Å", "Ta6": "5 W at 2.78 to 2.84 Å, 8 Ta at 2.85 to 3.35 Å and 1 Nb at 2.85 Å", "Nb": "10 Ta at 2.83 to 3.21 Å, 2 Nb at 3.26 Å and 2 W at 3.30 Å", "W1": "8 Ta (4 at 2.78, 2 at 2.79 and 2 at 2.81 Å), 5 W (2 at 3.25, 2 at 3.26 and 1 at 3.27 Å) and 1 Nb at 3.30 Å", "W2": "11 Ta (8 at 2.79 to 2.83 and 3 at 3.25 to 3.26 Å) and 3 W (2 at 3.26 and 1 at 3.27 Å)", "W3": "9 Ta (8 at 2.77 to 2.84 and 1 at 3.26 Å), 4 W at 3.25 Å and 1 Nb at 3.30 Å"}, "lowest_mixture_of_other_formulas": [{"formula": "Ta2W", "space_group": "I4/mmm", "share_of_atoms": 0.9, "formation_energy_eV_per_atom": -0.079, "structure_is_from": "Alexandria"}, {"formula": "Nb", "share_of_atoms": 0.1}], "energy_above_that_mixture_meV_per_atom": 16}, "notes_on_the_results": {"notes": ["The relaxed crystal is itself among the listed phases, one from Alexandria.", "No lower state came from starting with parallel or opposed spins."]}, "run_times": {"relaxation_and_ground_state": ["The learned potential PET-MAD, first guess at the structure, which DFT may not use (20 atoms): 23 s on 4 vCPUs (Intel Xeon).", "r²SCAN single point, 14 runs (20 atoms): from 31 s to 98 s (both of those: 96 k-points, spin-polarised, light settings) on 4 vCPUs, summing to 14 min.", "r²SCAN relaxation (20 atoms, 120 k-points, 5 steps): 2.0 min on 4 vCPUs (Intel Xeon Platinum 8488C).", "r²SCAN relaxation (20 atoms, 270 k-points, 4 steps): 43 s on 16 vCPUs (Intel Xeon).", "r²SCAN single point with band energies (20 atoms, 140 k-points, bands at 193 k-points): 2.5 min on 4 vCPUs (Intel Xeon 6975P-C).", "r²SCAN single point with density of states (20 atoms, 70 k-points, 560-point k-mesh for the density of states): 68 s on 4 vCPUs (Intel Xeon 6975P-C).", "r²SCAN+SOC single point with density of states (20 atoms, 70 k-points, 560-point k-mesh for the density of states): 84 s on 16 vCPUs (AMD EPYC 9R45).", "Together these used 1.9 vCPU-hours."]}}